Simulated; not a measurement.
{"formula": "Ge7Si9", "space_group": "Pm", "property": "refractive index and optical absorption", "method": {"name": "r²SCAN by independent particles, moved to HSE06's gap, without excitons, local fields, phonons or spin–orbit coupling", "program": "dft", "known_error": "In our tests on 54 crystals with direct gaps over 1.2 eV, it missed the refractive index measured below the gap by 3% on average, while Abbe numbers were about a quarter too high, and absorption near the edge was often only half the measured."}, "notes": ["Coordinates of k are in the reciprocal axes of the conventional cell."], "caution": "Some of these results are doubtful; see the notes after them.", "structure": {"cell": {"a": 11.069, "b": 3.915, "c": 15.656, "beta": 90}, "sites": [["Ge", "1a", 0, 0, 0], ["Ge", "1a", 0.0033, 0, 0.4967], ["Ge", "1a", 0.0076, 0, 0.2487], ["Ge", "1a", 0.1261, 0, 0.6267], ["Ge", "1a", 0.1308, 0, 0.8733], ["Ge", "1a", 0.4998, 0, 0.4986], ["Ge", "1a", 0.6266, 0, 0.6267], ["Ge", "1a", 0.6306, 0, 0.3724], ["Ge", "1b", 0.253, 0.5, 0.1226], ["Ge", "1b", 0.2568, 0.5, 0.6262], ["Ge", "1b", 0.3813, 0.5, 0.2502], ["Ge", "1b", 0.3837, 0.5, 0.9964], ["Ge", "1b", 0.7574, 0.5, 0.625], ["Ge", "1b", 0.8768, 0.5, 0.2483], ["Si", "1a", 0.1286, 0, 0.1228], ["Si", "1a", 0.1329, 0, 0.3737], ["Si", "1a", 0.5038, 0, 0.7532], ["Si", "1a", 0.5066, 0, 0.2467], ["Si", "1a", 0.5094, 0, 0.9981], ["Si", "1a", 0.6292, 0, 0.123], ["Si", "1a", 0.6314, 0, 0.8745], ["Si", "1a", 1.0005, 0, 0.7511], ["Si", "1b", 0.2536, 0.5, 0.3751], ["Si", "1b", 0.2565, 0.5, 0.8725], ["Si", "1b", 0.3753, 0.5, 0.4983], ["Si", "1b", 0.3824, 0.5, 0.7516], ["Si", "1b", 0.751, 0.5, 0.1225], ["Si", "1b", 0.7534, 0.5, 0.874], ["Si", "1b", 0.7551, 0.5, 0.3749], ["Si", "1b", 0.8739, 0.5, 0.9989], ["Si", "1b", 0.8781, 0.5, 0.4972], ["Si", "1b", 0.8799, 0.5, 0.7521]], "relaxed_in": "r²SCAN", "starting_structure": "a calculated one from the Open Quantum Materials Database"}, "values": {"refractive_index_at_long_wavelengths": 3.5, "electronic_permittivity": 12.2, "refractive_index_at_589_nm": 4.1, "refractive_index_at_589_nm_by_polarisation": {"along b": 4.09, "nearly perpendicular to the bc plane": 4.1, "at 5° from c": 4.12}, "birefringence_at_long_wavelengths": 0.012, "birefringence_at_589_nm": 0.03, "abbe_number": null, "onset_of_direct_absorption_at_1_per_μm_eV": 2.34, "onset_above_band_gap_eV": 1.36, "onset_of_direct_absorption_at_10_per_μm_eV": 2.7, "direct_absorption_at_589_nm_per_μm": 0.53, "efficiency_of_an_ideal_solar_cell_0.5_μm_thick_by_direct_absorption_percent": 8.1}, "ground_state": {"method": "r²SCAN", "program": "dft", "energy_above_hull_meV_per_atom": 9, "magnetic_order": "none"}, "notes_on_the_results": {"notes": ["Every transition is moved up by 0.32 eV, which makes the least direct gap 1.15 eV, as in HSE06. The band gap in HSE06 is 0.99 eV, and without phonons nothing is absorbed between the two.", "The transition across r²SCAN's least direct gap, at a point near k = (0.08, 0, 0), is weak: its Kane energy 2|p|²/m is 0.01 eV, as a mean over polarisations. The first transition at that point whose mean Kane energy is 1 eV or more lies 1.33 eV higher.", "Direct absorption that is under 1 per μm, but can still matter in a thick piece, begins at the least direct gap of 1.15 eV.", "Some polarisation reaches 1 per μm at 2.27 eV, and at 2.44 eV all of them do, a spread of 0.17 eV. The first polarisation lies nearly perpendicular to the ab plane and the last at 4° from a, 89° apart.", "Up to 8 eV, the mean ε₂, smoothed, has a peak of 39 at 4.4 eV.", "Light of 589 nm lies above the direct gap, so the index there is the real part of a complex one, which we haven't tested and which can change fast with the wavelength. The mean index rises by 0.7864 from 656 to 486 nm, for an Abbe number of 4.0, which doesn't count, since the crystal absorbs at or near those wavelengths.", "Sunlight (AM1.5G) offers 48.9 mA/cm² above the band gap of 0.99 eV, of which a film 500 nm thick on a mirror, with no reflection at its front, absorbs 13.3 by direct transitions. With only the radiative loss of a perfect absorber with that gap, a film's efficiency would be 8.1%.", "The onsets share the error of HSE06's gap. In our tests on 27 semiconductors to which it gave under 1 eV, HSE06 missed the measured gap by 0.2 eV on average.", "The remaining notes are on the crystal's structure and ground state.", "At its size, the gap in r²SCAN is typically 20 to 40% too narrow, by our tests, and can be under half the real one."]}, "run_times": {"this_property": ["HSE06 single point with band energies (32 atoms, 18 k-points, bands at 5 k-points): 66 s on 32 vCPUs (AMD EPYC).", "r²SCAN single point with independent-particle optics, 2 runs (32 atoms, 60 k-points): 55 s (1 k-point for the optics, 45 empty bands) and 27 min (128 empty bands) on 16 vCPUs (AMD EPYC).", "Together these used 8.1 vCPU-hours."]}}